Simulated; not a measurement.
{"reaction": "TaCl2(NMe2)3 → TaCl(NMe2)3 + Cl", "what": "Loss of Cl from dichlorotris(dimethylamido)tantalum as a radical, in the gas", "ligands": {"NMe2": "dimethylamido"}, "about": "Each species is calculated as one uncharged molecule in vacuum, in its lowest form found, whatever its form in a real solid, liquid or vapour. Molecules are chosen to fill series, and some have never been made.", "series": ["Loss of Cl from TaCl2Z3 as a radical, in the gas", "Loss of Cl from TaClₙ(NMe2)₅₋ₙ as a radical, in the gas"], "method": {"program": "The DFT code, in Gaussian basis sets, with all electrons and scalar relativity (X2C).", "structures": "Shapes, conformers and spins were searched with the learned potential OrbMol-v2. The lowest few of each spin were then relaxed in PBE0-D3(BJ), which also gave the harmonic vibrations. That used x2c-TZVPPall on C and H, and the energies' basis on other atoms.", "energies": "Single points on those structures, each with a search for lower electronic states, in x2c-TZVPPall (quadruple zeta from K on) with added diffuse functions, and with no counterpoise correction. Open shells are unrestricted, and so is a singlet where that lowers it. Each species has the spin that is lowest in ωB97M-V, which is the main method. ωB97M(2) is a double hybrid. Its second-order term can fail badly for a partly filled d shell, above all in the first row.", "CCSD(T)": "On restricted Hartree–Fock orbitals, in x2c-TZVPPall, plus MP2's change on going to x2c-QZVPPall with added diffuse functions. Hf to Hg instead have cc-pwCVTZ-PP and cc-pwCVQZ-PP, with core potentials. The valence is correlated, with any shells just under it, and the rest is frozen. It isn't extrapolated to a complete basis.", "thermal_terms": "An ideal gas at 1 bar, of rigid rotors with PBE0-D3(BJ)'s unscaled harmonic vibrations. The entropy of modes under about 100 cm⁻¹ is damped by Grimme's formula. Only one conformer counts, so entropies and free energies of floppy molecules are rough. All the methods share these terms, and the spin–orbit shift.", "charges_and_bond_orders": "Intrinsic charges and spin populations come from the DFT code's own form of intrinsic atomic orbitals, and bond orders are Wiberg–Mayer indices in similar orbitals.", "spin_orbit_coupling": "Its shift is that of self-consistent two-component PBE0, in a triple-zeta basis with spin–orbit core potentials on heavy atoms. A light degenerate radical has its first-order lowering instead, and a free F, Cl or Br atom has its hydride's shift plus that lowering (an atom's from the DFT code's built-in PBE atom)."}, "check_against_measurements": "On 30 measured transition metals' bond enthalpies (nearly all to F, Cl or methyl, and none of them to Zr or Hf), ωB97M-V is off by a mean of 18 kJ/mol (4.8%), and passes the marks that were set beforehand. Its changes between like molecules are 23% off, and 47 of the 49 clear ones have the right sign. The other methods' mean errors are PBE0-D3(BJ) 3.7%, r²SCAN-D4 6.2%, ωB97M(2) 5.3%, CCSD(T) 3.8% on 25. CCSD(T)'s leaves out 1 case with a free Cu atom or opposed spins, withheld by a rule made after this check showed that such values can be far off.", "check_of_the_search": "Of 139 random reactions that were searched again, with 2.5 times the effort and other random starts, 0 of 263 species and 2 of 32 saddles came out over 4 kJ/mol lower. The largest fall in a barrier was 41 kJ/mol (13%). The reaction enthalpies moved by a mean of 0.1 kJ/mol (0.04%). That leaves out 1 whose repeat hadn't ended.", "products_less_reactants": {"enthalpy_at_298_K_kJ_per_mol": {"ωB97M-V": 400.4, "PBE0-D3(BJ)": 400.0, "r²SCAN-D4": 415.2, "ωB97M(2)": 412.8, "CCSD(T)": 408.8}, "agreement": "The 5 values agree on its sign. They span 15 kJ/mol, or 4% of ωB97M-V's.", "its_parts_kJ_per_mol": {"ωB97M-V electronic energy": 410.3, "spin–orbit shift": -4.3, "PBE0-D3(BJ) zero-point energy": -8.8, "heating to 298 K": 3.2}, "PBE0-D3(BJ)_entropy_at_298_K_J_per_mol_K": 148, "ωB97M-V_Gibbs_energy_at_1_bar_kJ_per_mol": {"298 K": 356, "500 K": 327, "700 K": 299}, "D3(BJ)_dispersion's_part_of_PBE0's_value_kJ_per_mol": 17.5}, "the_broken_bond_in_PBE0-D3(BJ)": {"ligand": "Cl", "distances_Å": {"Ta–Cl": 2.428}, "bond_order": 0.66, "relaxed_force_constant_N_per_m": 151, "ligand's_intrinsic_charge_e": -0.51, "ligand's_Bader_charge_e": -0.7, "electronic_energy_to_part_the_unrelaxed_fragments_kJ_per_mol": 536, "their_relaxation_afterwards_kJ_per_mol": {"the rest": -126, "the ligand": 0}}, "ceilings_on_the_rate": {"method": "A rough ceiling, as no path was searched: the equilibrium constant, times the rate at which the two products would rejoin if every collision of hard spheres 5 Å across did so, and at most kT/h. A barrier to rejoining, a change of spin or the need to line up makes the real rate lower, perhaps by powers of ten. It's the forward rate alone, in the high-pressure limit, so a small molecule at a reactor's pressure can be far slower, and a surface far faster. The rates aren't checked against measurements, and an error of 10 kJ/mol changes one 8-fold at 300 °C. The methods share their entropies, whose error can be tenfold too, and isn't in the spread.", "200 °C": {"log10_of_the_rate_per_s": {"ωB97M-V": -26.7, "PBE0-D3(BJ)": -26.7, "r²SCAN-D4": -28.4, "ωB97M(2)": -28.1, "CCSD(T)": -27.7}, "spread_across_methods_in_powers_of_ten": 1.7, "in_ωB97M-V": {"set_by": "the products' parting", "ΔH_kJ_per_mol": 401, "log10_of_the_prefactor_of_exp(−ΔH/RT)_per_s": 17.5}}, "300 °C": {"log10_of_the_rate_per_s": {"ωB97M-V": -19.1, "PBE0-D3(BJ)": -19.1, "r²SCAN-D4": -20.5, "ωB97M(2)": -20.2, "CCSD(T)": -19.9}, "spread_across_methods_in_powers_of_ten": 1.4, "in_ωB97M-V": {"set_by": "the products' parting", "ΔH_kJ_per_mol": 400, "log10_of_the_prefactor_of_exp(−ΔH/RT)_per_s": 17.4}}, "400 °C": {"log10_of_the_rate_per_s": {"ωB97M-V": -13.8, "PBE0-D3(BJ)": -13.7, "r²SCAN-D4": -14.9, "ωB97M(2)": -14.7, "CCSD(T)": -14.4}, "spread_across_methods_in_powers_of_ten": 1.2, "in_ωB97M-V": {"set_by": "the products' parting", "ΔH_kJ_per_mol": 400, "log10_of_the_prefactor_of_exp(−ΔH/RT)_per_s": 17.3}}}, "species": [{"species": "TaCl2(NMe2)3", "name": "dichlorotris(dimethylamido)tantalum", "formula": "C6H18Cl2N3Ta", "spin": "singlet", "starts_relaxed": {"by the learned potential": 32, "by DFT, until clearly higher": 2}, "in_PBE0-D3(BJ)": {"bonds_to_the_centre": [{"ligand": "Cl", "count": 1, "distances_Å": {"Ta–Cl": 2.428}, "bond_order": 0.66, "relaxed_force_constant_N_per_m": 151, "ligand's_intrinsic_charge_e": -0.51}, {"ligand": "Cl", "count": 1, "distances_Å": {"Ta–Cl": 2.346}, "bond_order": 0.84, "relaxed_force_constant_N_per_m": 200, "ligand's_intrinsic_charge_e": -0.41}, {"ligand": "NMe2", "count": 2, "distances_Å": {"Ta–N": 1.942}, "bond_order": 1.13, "relaxed_force_constant_N_per_m": 370, "ligand's_intrinsic_charge_e": -0.14}, {"ligand": "NMe2", "count": 1, "distances_Å": {"Ta–N": 2.005}, "bond_order": 0.98, "relaxed_force_constant_N_per_m": 317, "ligand's_intrinsic_charge_e": -0.23}], "angles_degrees": {"Cl–Ta–Cl": [87], "Cl–Ta–N": [90, 91, 93, 118, 123, 177], "N–Ta–N": [89, 90, 119]}, "centre's_charge_e": {"intrinsic": 1.44, "Bader": 2.63}, "dipole_moment_D": 5.45, "highest_filled_level_eV": -6.58, "orbital_gap_eV": 5.34, "zero_point_energy_kJ_per_mol": 654.1, "entropy_at_298_K_J_per_mol_K": 588, "strongest_harmonic_infrared_bands_[cm⁻¹,km/mol]": [[989, 324], [1301, 71], [2993, 179], [3005, 271], [3054, 64]], "atoms_Å": "Ta 0.000 0.000 0.000; Cl -2.032 -0.976 -0.904; Cl -0.855 2.093 -0.626; C 0.485 -1.737 2.458; N -0.345 -0.813 1.730; C -1.626 -0.562 2.356; H 1.456 -1.844 1.976; H 0.015 -2.726 2.509; H 0.652 -1.392 3.486; H -2.185 0.204 1.816; H -2.241 -1.470 2.359; H -1.488 -0.221 3.389; C 0.755 -1.011 -2.668; N 1.132 -0.947 -1.268; C 2.358 -1.656 -0.992; H -0.111 -0.383 -2.871; H 1.586 -0.673 -3.298; H 0.491 -2.036 -2.953; H 2.669 -1.494 0.039; H 2.234 -2.732 -1.157; H 3.164 -1.309 -1.651; C 1.764 1.381 2.126; N 1.619 0.894 0.774; C 2.599 1.535 -0.077; H 1.589 2.464 2.173; H 2.781 1.201 2.500; H 1.054 0.898 2.794; H 2.416 2.616 -0.133; H 2.558 1.139 -1.090; H 3.614 1.390 0.317"}}, {"species": "TaCl(NMe2)3", "name": "chlorotris(dimethylamido)tantalum", "formula": "C6H18ClN3Ta", "spin": "doublet", "⟨S²⟩_in_ωB97M-V": 0.753, "starts_relaxed": {"by the learned potential": 32, "by DFT, until clearly higher": 2}, "in_PBE0-D3(BJ)": {"bonds_to_the_centre": [{"ligand": "Cl", "count": 1, "distances_Å": {"Ta–Cl": 2.338}, "bond_order": 0.84, "relaxed_force_constant_N_per_m": 218, "ligand's_intrinsic_charge_e": -0.44}, {"ligand": "NMe2", "count": 1, "distances_Å": {"Ta–N": 1.979}, "bond_order": 0.98, "relaxed_force_constant_N_per_m": 341, "ligand's_intrinsic_charge_e": -0.29}, {"ligand": "NMe2", "count": 2, "distances_Å": {"Ta–N": 1.965}, "bond_order": 1.02, "relaxed_force_constant_N_per_m": 359, "ligand's_intrinsic_charge_e": -0.26}], "angles_degrees": {"Cl–Ta–N": [107, 121], "N–Ta–N": [99, 105, 120]}, "centre's_charge_e": {"intrinsic": 1.23, "Bader": 2.26}, "centre's_intrinsic_spin_population": 0.99, "dipole_moment_D": 3.08, "highest_filled_level_eV": -4.2, "orbital_gap_eV": 3.67, "zero_point_energy_kJ_per_mol": 645.2, "entropy_at_298_K_J_per_mol_K": 571, "strongest_harmonic_infrared_bands_[cm⁻¹,km/mol]": [[975, 140], [985, 160], [2974, 225], [2983, 260], [2991, 103]], "atoms_Å": "Ta 0.000 0.000 0.000; Cl 1.288 1.763 -0.838; C -2.613 -1.482 -0.361; N -1.639 -0.588 -0.942; C -1.888 -0.349 -2.343; H -2.410 -1.637 0.701; H -3.630 -1.075 -0.450; H -2.610 -2.465 -0.852; H -1.137 0.329 -2.756; H -2.873 0.112 -2.500; H -1.867 -1.280 -2.928; C 1.531 -2.060 -1.296; N 1.154 -1.590 0.020; C 1.636 -2.435 1.077; H 1.125 -1.404 -2.077; H 1.153 -3.072 -1.491; H 2.620 -2.066 -1.424; H 1.276 -3.467 0.963; H 1.296 -2.067 2.046; H 2.734 -2.470 1.094; C -2.045 1.396 1.720; N -0.820 0.626 1.670; C -0.195 0.533 2.968; H -2.512 1.438 0.736; H -1.859 2.424 2.056; H -2.763 0.944 2.418; H -0.842 0.011 3.686; H 0.023 1.528 3.379; H 0.749 -0.013 2.905"}}, {"species": "Cl", "name": "chlorine atom", "formula": "Cl", "smiles": "[Cl]", "spin": "doublet", "⟨S²⟩_in_ωB97M-V": 0.752}], "run_times": ["search over shapes, conformers and spins, with the learned potential OrbMol-v2, 2 runs (29 to 30 atoms): 137 to 305 s each on 4 vCPUs (AMD EPYC, Intel Xeon).", "PBE0-D3(BJ) relaxations and vibrations, in the DFT code, 2 runs (29 to 30 atoms): 1,062 to 1,506 s each on 16 vCPUs (AMD EPYC).", "single points in four functionals, with PBE0's charges and bond orders, in the DFT code, 2 runs (29 to 30 atoms): 218 to 418 s each on 16 vCPUs (AMD EPYC).", "PBE0-D3(BJ) relaxations and vibrations, in the DFT code (1 atoms): 5 s on 4 vCPUs (Intel Xeon).", "single points in four functionals, with PBE0's charges and bond orders, in the DFT code (1 atoms): 7 s on 4 vCPUs (Intel Xeon).", "PBE0 single points without and with spin–orbit coupling, in the DFT code (30 atoms): 32 s on 16 vCPUs (AMD EPYC).", "CCSD(T) in a triple-zeta basis, and MP2 in a quadruple-zeta one, in the DFT code, 2 runs (29 to 30 atoms): 87 to 215 s each on one H200.", "PBE0 single points without and with spin–orbit coupling, in the DFT code (29 atoms): 207 s on 8 vCPUs (AMD EPYC).", "PBE0 single points without and with spin–orbit coupling, in the DFT code (2 atoms): 3 s on 4 vCPUs (AMD EPYC).", "CCSD(T) in a triple-zeta basis, and MP2 in a quadruple-zeta one, in the DFT code (1 atoms): 4 s on 4 vCPUs (AMD EPYC).", "PBE0-D3(BJ) single points of the two unrelaxed fragments, in the DFT code (29 atoms): 107 s on 8 vCPUs (Intel Xeon)."]}